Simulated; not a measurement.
{"formula": "Te", "space_group": "C2/m", "property": "surface energy and work function", "of": {"face": "(1 0 0)", "termination": "half a plane of Te, with Te at 1.42 Å and Te at 2.35 Å beneath it as cut"}, "method": {"name": "r²SCAN+rVV10 on a slab", "program": "dft", "known_error": "In our r²SCAN tests, work functions were 0.2 eV too low on average and up to 0.7 (37 faces of 16 crystals), and five elements' mean surface energies within 21% of measurement; compounds' are untested."}, "notes": ["The surface stress is rough: in our test on one face of a metal, it went from 0.8 to 1.9 N/m with the mesh and the thickness.", "The cut leaves half of one plane on each side, and a face that ends in a whole plane can have very different values.", "The cut breaks 15.7 Te–Te (3.08 to 3.41 Å) bonds per nm², for the two new faces together.", "The slab is bare and stoichiometric. A learned potential (PET-OMat) chose its cut and starting positions, from which r²SCAN+rVV10 relaxed it, with its middle held. A reconstruction may have been missed, and no other thickness was tried.", "The values leave out spin–orbit coupling."], "caution": "Some of these results are doubtful; see the notes after them.", "structure": {"cell": {"a": 7.538, "b": 4.272, "c": 5.968, "beta": 90.81}, "sites": [["Te", "2a", 0, 0, 0], ["Te", "4i", 0.3119, 0, 0.3381]], "relaxed_in": "r²SCAN+rVV10", "starting_structure": "a calculated one from the Materials Project", "slab": {"atoms": 24, "thickness_A": 15.1, "surface_cell": {"a": 7.34, "b": 7.34, "gamma": 71.2}}}, "values": {"surface_energy_J_per_m2": null, "work_function_eV": 4.72, "tensile_surface_stress_averaged_over_directions_N_per_m": 0.6, "outer_atoms_move_out_from_slab_middle_A": {"Te": -0.35}}, "measured": ["Measured on Te (phase not stated): work function 4.95 eV (listed as electronic, not thermal, work function).", "Measured on Te (P3121): work function 4.73 eV (thermal work function).", "Measured on Te (amorphous): work function 4.95 eV."], "ground_state": {"method": "r²SCAN+rVV10", "program": "dft", "energy_above_hull_meV_per_atom": 58, "magnetic_order": "none"}, "notes_on_the_results": {"notes": ["Relaxed in a learned potential, the crystal would itself distort in this face's cell. That may have lowered the surface energy by up to 0.07 J/m², so it isn't given as a value. The slab's free planes may have distorted too, so its other values are less sure.", "The atoms of so soft a crystal can stay where the learned potential left them, with forces under the limit, so the outer atoms' moves are unsure.", "Another cut of this face, which the learned potential puts about as low or lower, wasn't calculated to the end or failed a check.", "The remaining notes are on the crystal's structure and ground state.", "The crystal lies 58 meV per atom above another structure of this formula, a measured one (COD 9008580) in space group P3_221, whose strongest bonds, judged by their lengths, form chains.", "Spin–orbit coupling takes the ground state's density of states at the Fermi level from 0.16 to 0.20 per eV per atom."]}, "run_times": {"this_property": ["The learned potential PET-OMat, first guess at the structure, which DFT may not use (3 atoms): 9 s on 4 vCPUs (AMD EPYC).", "The learned potential PET-OMat, screening and relaxations of candidate slabs, 3 runs (at most 112 atoms): from 27 s (1 face) to 95 s (13 faces) on 16 vCPUs (AMD EPYC), summing to 2.5 min.", "r²SCAN+rVV10 relaxation in a fixed cell, 5 runs (cell with vacuum): from 24 s to 45 s (both of those: 12 atoms, 63 k-points, 6 steps) on 16 vCPUs (AMD EPYC), summing to 2.7 min.", "r²SCAN+rVV10 single point, 9 runs: from 12 s (6 atoms, 1,144 k-points) to 41 s (24 atoms, 64 k-points, cell with vacuum) on 16 vCPUs (AMD EPYC), summing to 3.5 min.", "r²SCAN+rVV10 single point with band energies, 2 runs (12 atoms, 130 k-points, cell with vacuum): 28 s (bands at 33 k-points) and 53 s (bands at 46 k-points) on 16 vCPUs (AMD EPYC).", "Together these used 2.7 vCPU-hours.", "These runs were for 5 cuts of its faces together."]}}